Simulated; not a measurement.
{"formula": "Sn6TaOF15", "space_group": "Cc", "property": "spin–orbit splittings at the band edges", "method": {"name": "r²SCAN with spin–orbit coupling", "program": "dft", "known_error": "In our tests on 11 semiconductors with no atom heavier than tellurium, r²SCAN's split-off energies were typically 5% under the measured ones (in Carrier and Wei, arXiv:cond-mat/0403409), while its gaps are usually too narrow, and its spin splittings have had only one test against measurement (Sakano et al., arXiv:1205.3005)."}, "notes": ["The bands, and so the gap, were made self-consistent with spin–orbit coupling, with no atom moved.", "Coordinates of k are in the reciprocal axes of the conventional cell.", "The remaining notes are on the crystal's structure and ground state.", "In a wide-gap oxide of Ti, V, Nb, Ta, Mo or W, the gap in r²SCAN is typically 0 to 15% below the measured edge of absorption, by our tests."], "structure": {"cell": {"a": 18.861, "b": 8.009, "c": 10.88, "beta": 91.55}, "sites": [["Sn", "4a", 0, 0.0783, 0], ["Sn", "4a", 0.0602, 0.4172, 0.3469], ["Sn", "4a", 0.1297, 0.1861, 0.7277], ["Sn", "4a", 0.2817, 0.1798, 0.3982], ["Sn", "4a", 0.3563, 0.4077, 0.7776], ["Sn", "4a", 0.4143, 0.0757, 0.1255], ["Ta", "4a", 0.1992, 0.33, 0.0463], ["O", "4a", 0.1434, 0.3506, 0.9086], ["F", "4a", 0.0393, 0.3512, 0.7493], ["F", "4a", 0.0556, 0.1295, 0.5712], ["F", "4a", 0.0709, 0.0278, 0.8365], ["F", "4a", 0.149, 0.4971, 0.6338], ["F", "4a", 0.1433, 0.1655, 0.1283], ["F", "4a", 0.2629, 0.3235, 0.2031], ["F", "4a", 0.2591, 0.1565, -0.0154], ["F", "4a", 0.2689, 0.5054, 0.4999], ["F", "4a", 0.3402, 0.0226, 0.2904], ["F", "4a", 0.3567, 0.1315, 0.5491], ["F", "4a", 0.3672, 0.3497, 0.3619], ["F", "4a", 0.4248, 0.4954, 0.1531], ["F", "4a", 0.444, 0.3808, 0.9035], ["F", "4a", 0.4649, 0.1217, 0.7244], ["F", "4a", 0.4924, 0.0078, 0.4772]], "relaxed_in": "r²SCAN", "starting_structure": "a guess, made by putting other elements into another crystal's structure, and relaxing or resizing it with learned potentials"}, "values": {"r²SCAN_gap_without_the_coupling_eV": 3.94, "r²SCAN_gap_with_the_coupling_eV": 3.87, "valence_top_at": "near k = (1, 0.33, 0)", "conduction_bottom_at": "near k = (0.62, 0.04, 0.25)", "valence_spin_splitting_meV": 2, "conduction_spin_splitting_meV": 31, "conduction_spin_splitting_coefficient_α_eV_Å": 0.11}, "ground_state": {"method": "r²SCAN", "program": "dft", "energy_above_hull_meV_per_atom": 0, "magnetic_order": "none"}, "notes_on_the_results": {"notes": ["Without the coupling, neither edge is a threefold level that lies clear of the other bands, so no split-off energy is given.", "Spins at the valence edge: the band's two branches lie 2.0 meV apart. The edge is a valley away from the k-points at which time reversal makes them meet, so it has no linear coefficient.", "Spins at the conduction edge: the band's two branches lie 31 meV apart. The edge lies 0.191 Å⁻¹ from the zone-boundary point k = (1, 0, 0), where time reversal makes them meet, and 13 meV lower than the band there. Near that point they part by 2αk, with a linear coefficient α of 0.11 eV Å roughly along [0 0 1], 0.06 along [0 1 0], and next to nothing at right angles to both. The spins mix Rashba's pattern with Dresselhaus's. Their component along any one axis makes up at most 74% of their squared length, with each direction of k weighted by its splitting squared. Rashba's pattern makes up 31% of the spins' squared length, with the same weights."]}, "run_times": {"this_property": ["r²SCAN+SOC single point with band energies (46 atoms, 15 k-points, with a search for the band edges over many further k-points): 4.9 min on 16 vCPUs (AMD EPYC)."]}}